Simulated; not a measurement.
{"formula": "Ge4Se3S", "space_group": "P-1", "property": "one free layer's structure and bands, and the energy to peel it off the crystal", "method": {"name": "r²SCAN+rVV10, with HSE06 for the gap that is marked so", "program": "dft", "known_error": "In our tests its exfoliation energies lay within the wide scatter of measurements for three crystals and 35% under the one measurement for a fourth, the gaps of 11 monolayers were on average a fifth narrower than tunnelling spectra give on a substrate (which itself narrows them), and the ionisation energies of three dichalcogenides were within 0.15 eV of the usual values on a substrate, so that with the narrow gaps their affinities came out 0.4 to 0.6 eV too large, while wide-gap BN's ionisation energy was 1.5 eV too small. Those tests were all without HSE06."}, "notes": ["Here k is in the reciprocal vectors of the layer's cell.", "The layer's values leave out spin–orbit coupling.", "The layer was relaxed with about 14 Å of vacuum between its images, keeping its symmetry, and wasn't tested for distortions or unstable vibrations. Its cell is converged to about 0.3% by its stress, with any steps made between relaxations in fixed cells.", "The space group and the ground state are the bulk crystal's, as are the sizes of the errors in the later notes, though their warnings about the method hold for the layer too.", "The remaining notes are on the crystal's structure and ground state.", "The gap in r²SCAN+rVV10 is typically 20 to 30% too narrow, by our tests."], "caution": "Some of these results are doubtful; see the notes after them.", "structure": {"free_layer": {"layer_group_in_its_standard_setting": "cm11", "cell": {"a": 5.932, "b": 5.932, "gamma": 102.57}, "columns": ["element", "x", "y", "height_Å"], "atoms": [["Ge", 0.4317, 0.0512, -1.295], ["Ge", 0.9488, 0.5683, -1.295], ["Ge", 0.4316, 0.5684, 1.291], ["Ge", 0.934, 0.066, 1.295], ["Se", 0.8743, 0.1257, -1.16], ["Se", 0.3725, 0.1305, 1.148], ["Se", 0.8695, 0.6275, 1.148], ["S", 0.366, 0.634, -1.026]], "relaxed_in": "r²SCAN+rVV10"}, "bulk_crystal": {"cell": {"a": 5.877, "b": 5.877, "c": 11.481, "alpha": 101.78, "beta": 102.24, "gamma": 100.62}, "sites": [["Ge", "2i", 0.1279, 0.2457, 0.1247], ["Ge", "2i", 0.2415, 0.6162, 0.6207], ["Ge", "2i", 0.244, 0.8698, 0.3799], ["Ge", "2i", 0.3624, 0.255, 0.8678], ["Se", "2i", 0.2074, 0.6968, 0.1511], ["Se", "2i", 0.2975, 0.8065, 0.8499], ["Se", "2i", 0.3034, 0.2988, 0.3547], ["S", "2i", 0.1889, 0.2113, 0.6501]], "relaxed_in": "r²SCAN+rVV10", "starting_structure": "an ordered model of a disordered alloy, made by putting other elements into a structure from the Materials Project or the Crystallography Open Database and relaxing it with the learned potential PET-OMat"}}, "values": {"exfoliation_energy_meV_per_Å2": 29.6, "exfoliation_energy_meV_per_atom": 125, "layer_band_gap_eV": 1.7, "layer_gap_is_direct": false, "layer_least_direct_gap_eV": 1.87, "layer_valence_top_at": "a point near k = (0.39, −0.39)", "layer_conduction_bottom_at": "a point near k = (0.39, 0.39)", "layer_band_gap_hse06_eV": 2.02, "layer_ionisation_energy_eV": 5.09, "layer_electron_affinity_eV": 3.39, "layer_magnetic_order": "none", "layer_thickness_between_outermost_nuclei_Å": 2.59, "layer_strain_when_freed_percent": {"least": -1.1, "greatest": 2.3}, "layer_spacing_in_the_crystal_Å": 5.43, "shortest_contact_between_layers_Å": 3.36}, "ground_state": {"method": "r²SCAN+rVV10", "program": "dft", "energy_above_hull_meV_per_atom": 31, "magnetic_order": "none"}, "notes_on_the_results": {"notes": ["Where the edges lie is less sure than the gap, since other valleys may come close.", "In HSE06, by the DFT code, at the same positions and without spin–orbit coupling, the layer's gap is 2.02 eV, indirect by 0.18 eV. The crystal's gap in HSE06 is 1.45 eV.", "The shortest contact between the crystal's layers is Ge–Ge, which may be partly a chemical bond, unlike those in the van der Waals crystals of our tests."]}, "run_times": {"this_property": ["r²SCAN+rVV10 single point, 15 runs (16 atoms, 48 k-points): 6 to 10 s each on 16 vCPUs (AMD EPYC), summing to 2.0 min.", "r²SCAN+rVV10 single point, 2 runs (8 atoms, 16 k-points, cell with vacuum): 13 to 15 s each on 4 vCPUs (AMD EPYC).", "r²SCAN+rVV10 relaxation in a fixed cell, 5 runs (8 atoms, 16 k-points, cell with vacuum): from 15 s (5 steps) to 44 s (6 steps) on 4 vCPUs, summing to 1.8 min.", "r²SCAN+rVV10 single point with band energies, 5 runs (8 atoms, 16 k-points, cell with vacuum): from 10 s (bands at 30 k-points) to 16 s (bands at 75 k-points) on 16 vCPUs (AMD EPYC), summing to 65 s.", "r²SCAN+rVV10 single point with band energies (8 atoms, 16 k-points, bands at 15 k-points, cell with vacuum): 18 s on 4 vCPUs (AMD EPYC).", "HSE06 single point with band energies (8 atoms, 16 k-points, bands at 4 k-points, cell with vacuum): 40 s on 16 vCPUs (AMD EPYC).", "HSE06 single point with band energies (16 atoms, 60 k-points, bands at 6 k-points): 49 s on 32 vCPUs (AMD EPYC).", "Together these used 96 vCPU-minutes."]}}